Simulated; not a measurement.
{"formula": "K2CaZn2O4", "space_group": "C2/m", "property": "relaxed structure and formation energy", "method": {"name": "r²SCAN", "program": "dft", "known_error": "On oxides and halides in our tests, it missed measured formation enthalpies by 0.07 eV per atom and volumes by 1% on average. Its competing phases and elements may have used any of our builds. Put on one zero, their energies agreed within 0.13 meV per atom in nine of ten, but about one magnetic run in fifty ended in another state."}, "notes": ["A learned potential took the relaxation's first steps, and DFT finished it. No distortion of lower symmetry was looked for, except any that an order of spins or orbitals brings, so the crystal may be unstable against one.", "The hull is built from a list of measured and predicted phases of these elements, in the same method. Most of those were relaxed by a learned potential and then loosely by DFT, which in a few left the potential's cell as it was.", "A label such as O1 counts that element's sites, in the structure's order.", "The formation energy is relative to bcc K, fcc Ca, hcp Zn and O₂ molecules.", "Our list of phases has no other structure of this formula, so none was compared.", "The gap of an oxide of Zn, Cd, In or tetravalent Sn in r²SCAN is often half the real one."], "values": {"formation_energy_eV_per_atom": -1.871, "energy_above_hull_meV_per_atom": 49, "cohesive_energy_eV_per_atom": 3.88, "band_gap_eV": 2.45, "gap_is_direct": false, "least_direct_gap_eV": 2.47, "density_g_per_cm3": 3.77, "volume_Å3_per_atom": 15.32, "magnetic_order": "none", "dimensions_of_bonding": 3, "is_polar": false, "nearest_neighbours_Å": {"Zn–O": 1.9, "Ca–O": 2.33, "K–O": 2.84}, "neighbours": {"K": "7 O at 2.84 to 3.03 Å", "Ca": "6 O (4 at 2.33 and 2 at 2.57 Å) [CaO₆ octahedron, uneven bonds, angles 82 to 98°]", "Zn": "4 O (1 at 1.90, 2 at 2.02 and 1 at 2.06 Å) and 2 Zn at 2.65 Å [ZnO₄ tetrahedron, angles 99 to 120°]", "O1": "3 Zn (2 at 2.02 and 1 at 2.06 Å), 1 Ca at 2.57 Å and 3 K (1 at 3.00 and 2 at 3.03 Å)", "O2": "1 Zn at 1.90 Å, 2 Ca at 2.33 Å and 4 K (2 at 2.84 and 2 at 2.92 Å)"}, "shortest_distances_of_other_pairs_Å": {"Ca–Zn": 2.89, "K–K": 3.13, "K–Zn": 3.22, "K–Ca": 3.23, "Ca–Ca": 3.44}, "lowest_mixture_of_other_formulas": [{"formula": "K2Zn3O4", "space_group": "C2/c", "share_of_atoms": 0.5, "formation_energy_eV_per_atom": -1.587, "structure_is_from": "the Materials Project"}, {"formula": "K2ZnO2", "space_group": "Ibam", "share_of_atoms": 0.278, "formation_energy_eV_per_atom": -1.481, "structure_is_from": "the Materials Project"}, {"formula": "CaO", "space_group": "Fm-3m", "share_of_atoms": 0.222, "formation_energy_eV_per_atom": -3.219, "structure_is_from": "the Materials Project"}], "energy_above_that_mixture_meV_per_atom": 49}, "structure": {"cell": {"a": 13.278, "b": 3.435, "c": 6.432, "beta": 109.99}, "sites": [["K", "4i", 0.1219, 0, 0.5283], ["Ca", "2a", 0, 0, 0], ["Zn", "4i", 0.3293, 0, 0.0247], ["O", "4i", 0.2061, 0, 0.1505], ["O", "4i", 0.4732, 0, 0.2208]], "relaxed_in": "r²SCAN", "before_relaxation": {"source": "a calculated one from the Alexandria database", "space_group": "C2/m", "cell": {"a": 13.511, "b": 3.482, "c": 6.534, "beta": 109.65}, "sites": [["K", "4i", 0.122, 0, 0.5282], ["Ca", "2a", 0, 0, 0], ["Zn", "4i", 0.3291, 0, 0.0243], ["O", "4i", 0.2061, 0, 0.1526], ["O", "4i", 0.4727, 0, 0.2188]]}}, "notes_on_the_results": {"notes": ["Through its 6 O, Ca shares edges with 2 Ca and 4 Zn, and corners with 2 Zn. Through its 4 O, Zn shares edges with 2 Ca and 2 Zn, and corners with 1 Ca and 2 Zn (Zn–O–Zn 117°). That count leaves out K.", "No moments survive from a start with parallel spins.", "The band gap is indirect, from a point near k = (0, 0.15, 0) to Γ. At their nearest, the two edges' k-points lie 0.27 Å⁻¹ apart. The least direct gap lies at Γ. Here k is in the reciprocal axes of the conventional cell."]}, "run_times": {"relaxation_and_ground_state": ["The learned potential PET-MAD, first guess at the structure, which DFT may not use (9 atoms): 9 s on 4 vCPUs (AMD EPYC).", "r²SCAN single point, 2 runs (9 atoms): 12 s (80 k-points, spin-polarised) and 17 s (288 k-points) on 4 vCPUs (Intel Xeon).", "r²SCAN relaxation (9 atoms, 80 k-points, 5 steps): 14 s on 4 vCPUs (Intel Xeon).", "r²SCAN single point with band energies, 2 runs (9 atoms, 80 k-points): 11 s (bands at 24 k-points) and 27 s (bands at 142 k-points) on 4 vCPUs (Intel Xeon).", "Together these used 6.0 vCPU-minutes."]}}